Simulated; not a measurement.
{"formula": "CrCm6Ge2S14", "space_group": "P1", "property": "magnetic ordering temperature, exchange couplings and magnons", "method": {"name": "r²SCAN linear response, with a classical Monte Carlo", "program": "The DFT code and UppASD 6.0.2", "known_error": "On insulators it came within a fifth of the measured ordering temperature for 10 of 16 in our first test, but within a quarter for only 3 of 11 in a second, where it gave 0.5 to 5 times the measured one."}, "notes": ["These values belong to the calculated collinear order, which may well not be the real one, and another order would have others.", "The spins are turned slightly, with all the electrons free to relax, and the energy is mapped on E = −Σ J e·e over pairs of unit vectors, so a positive J favours parallel spins.", "The response is on a k-mesh of 36 points, with 472 empty bands and a smearing of 0.05 eV.", "The Curie–Weiss temperature is much rougher than an ordering temperature, and can have the wrong sign where couplings compete.", "For Cr, Mn, Fe and Ni, r²SCAN's couplings are about 1.1 to 1.7 times too strong (judging by Alaei et al., arXiv:2504.15764). Classical spins order too low, which partly hides that in the temperature.", "An element's sites are numbered as they come in the structure.", "The remaining notes are on the crystal's structure and ground state.", "Nearly all the compounds of Cm from which the hull is built are copies of like elements' compounds, so a missing competing phase is likelier than usual.", "r²SCAN can choose the wrong magnetic order, or give one to a crystal that really has none."], "caution": "The crystal's structure or ground state is in some doubt; see the notes after the results.", "structure": {"cell": {"a": 5.799, "b": 9.951, "c": 10.047, "alpha": 60.62, "beta": 89.59, "gamma": 89.99}, "sites": [["Cr", "1a", 0, 0, 0], ["Cm", "1a", 0.2222, 0.2288, 0.6405], ["Cm", "1a", 0.2258, 0.1254, 0.23], ["Cm", "1a", 0.2274, 0.6421, 0.1342], ["Cm", "1a", 0.7191, 0.8709, 0.7775], ["Cm", "1a", 0.7208, 0.7713, 0.3639], ["Cm", "1a", 0.7233, 0.353, 0.8726], ["Ge", "1a", 0.1367, 0.6671, 0.6696], ["Ge", "1a", 0.6446, 0.3294, 0.3355], ["S", "1a", 0.02, 0.3331, 0.3331], ["S", "1a", 0.2304, 0.2402, 0.9141], ["S", "1a", 0.2331, 0.9122, 0.8487], ["S", "1a", 0.2515, 0.8353, 0.261], ["S", "1a", 0.4886, 0.0973, 0.4807], ["S", "1a", 0.4892, 0.4811, 0.4161], ["S", "1a", 0.4921, 0.4141, 0.1049], ["S", "1a", 0.5125, 0.6634, 0.6734], ["S", "1a", 0.7536, 0.1605, 0.7445], ["S", "1a", 0.7703, 0.0877, 0.1528], ["S", "1a", 0.771, 0.7591, 0.0942], ["S", "1a", 0.9834, 0.5177, 0.586], ["S", "1a", 0.9826, 0.582, 0.9004], ["S", "1a", 0.9832, 0.8991, 0.5253]], "relaxed_in": "r²SCAN", "starting_structure": "a guess, made by putting other elements into another crystal's structure, with its cell estimated from like compounds, by learned potentials and a fit to DFT's volumes"}, "values": {"neel_temperature_K": null}, "ground_state": {"method": "r²SCAN", "program": "dft", "energy_above_hull_meV_per_atom": 0, "magnetic_order": "antiferromagnetic", "kind_of_order_is_decided_in_this_method": false}, "notes_on_the_results": {"notes": ["Because of the f moments of Cm, none of the figures below is given as a value.", "In this calculation it is an insulator. Its spins are Cr 3.76, Cm4 6.96, Cm6 6.94, Cm5 6.98, Cm3 6.96, Cm1 6.95 and Cm2 6.95 μB, as the DFT code shares out the whole cell's spin among its atoms, which gives them much of what they induce around them. Spin–orbit coupling is left out, and the functional describes the f moments of Cm badly, so what follows may be far from the truth.", "The chief couplings in meV, each with the first atom's number of such neighbours and how their spins lie: Cr–Cm2 −15.1 (1 at 3.39 Å, opposed); Cr–Cm3 −9.7 (1 at 3.40 Å, opposed); Cr–Cm1 −12.2 (1 at 3.43 Å, opposed); Cr–Cm6 −14.8 (1 at 3.49 Å, opposed); Cr–Cm4 −14.5 (1 at 3.49 Å, opposed); Cr–Cm5 −6.8 (1 at 3.59 Å, opposed); Cm4–Cm1 −1.5 (2 at 4.26 Å, half opposed); Cm4–Cm5 +0.39 (1 at 4.72 Å, parallel); Cm4–Cm6 +0.37 (1 at 4.76 Å, opposed). They are chosen by strength, number and nearness, and the strongest left out is Cm6–Cm1 −1.6 (1 at 4.25 Å, parallel).", "All of one atom's couplings add up to: Cr +78.0, Cm4 +13.2, Cm6 +12.8, Cm5 +6.39, Cm3 +8.67, Cm1 +11.2, Cm2 +15.0 meV. In such a sum each counts as positive where it favours this order. The model fades them out between 7 and 14 Å, and each sum is of the faded ones, though the chief couplings are given whole. In the model, parallel spins lie 23 meV per spin above this order, with the structure held.", "Cooled in UppASD, the model ends in another collinear order, 0.41 meV per spin below this order. That gain is 3.8% of the cooled state's energy. In that state the Cm6–Cm5 pairs at 4.75 Å that are opposed in this order have a mean cosine of +1.00, and the Cm4–Cm6 pairs at 4.76 Å that are opposed in this order have a mean cosine of +1.00.", "In a classical Monte Carlo (UppASD) the cooled state orders at 31 K, against 126 K in mean field. That state isn't the collinear order that was calculated. The Curie–Weiss temperature is −68 K for these classical spins.", "With the same couplings, quantum spins that all had one S would have mean-field and Curie–Weiss temperatures (S + 1)/S times as large as these classical ones. But the model's moments differ in size, and if the real spins do too, no such factor holds.", "The remaining notes are on the crystal's structure and ground state.", "The crystal's relaxation began in space group P3 with 23 atoms in the primitive cell, and didn't keep that symmetry.", "The magnetic order is undecided, since the states that were compared may fill their orbitals differently.", "The ground state's band edges weren't searched for again with spin–orbit coupling, so its gap with that may be too wide.", "Without a U, the gap in r²SCAN of a compound with moments on an open d shell can be several times too narrow."]}, "run_times": {"this_property": ["r²SCAN single point (46 atoms, 3×3×3 k-mesh, spin-polarised, light settings): 17 min on 16 vCPUs (Intel Xeon).", "r²SCAN single point with exchange couplings (46 atoms, 36 k-points, spin-polarised): 1.7 h on 32 vCPUs (Intel Xeon).", "UppASD, classical Heisenberg Monte Carlo temperature scan with the model's ground state (14 spins and 1,092 couplings per cell, supercells of some thousands of spins): 29 s on 16 vCPUs (AMD EPYC).", "Together these used 58 vCPU-hours."]}}